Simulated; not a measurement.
{"formula": "C12H19NO2", "space_group": "Cc", "property": "band gap", "method": {"name": "HSE06, without phonons or spin–orbit coupling, but for the values that name the coupling", "program": "dft", "known_error": "In our tests on crystals of molecules or rare-gas atoms, HSE06's gap was 2 to 4.6 eV narrower than our G₀W₀'s and 3.8 narrower than one measured band gap, though 0.3 above one edge of absorption."}, "notes": ["Coordinates of k are in the reciprocal axes of the conventional cell."], "structure": {"cell": {"a": 14.97, "b": 7.733, "c": 10.786, "beta": 127.61}, "sites": [["C", "4a", 0, 0.0255, 0], ["C", "4a", 0.0202, 0.2972, 0.8243], ["C", "4a", 0.1054, 0.1496, 0.9053], ["C", "4a", 0.1146, 0.0781, 0.0444], ["C", "4a", 0.2545, 0.4728, 0.7904], ["C", "4a", 0.271, 0.2815, 0.4497], ["C", "4a", 0.3362, 0.321, 0.8601], ["C", "4a", 0.3498, 0.1314, 0.5373], ["C", "4a", 0.4064, 0.2492, 0.2857], ["C", "4a", 0.4191, 0.3189, 0.4291], ["C", "4a", 0.4482, 0.3654, 0.8938], ["C", "4a", 0.4554, 0.1753, 0.5519], ["H", "4a", 0.0213, 0.2769, 0.1695], ["H", "4a", 0.0109, 0.011, 0.6067], ["H", "4a", 0.0081, 0.3337, 0.7169], ["H", "4a", 0.0544, 0.4118, 0.8994], ["H", "4a", 0.081, 0.2749, 0.4608], ["H", "4a", 0.082, 0.0442, 0.8228], ["H", "4a", 0.1514, 0.1765, 0.1365], ["H", "4a", 0.1716, 0.033, 0.5948], ["H", "4a", 0.1879, 0.1952, 0.9439], ["H", "4a", 0.1804, 0.4475, 0.7845], ["H", "4a", 0.2253, 0.5018, 0.171], ["H", "4a", 0.3072, 0.0145, 0.4682], ["H", "4a", 0.2976, 0.2105, 0.7806], ["H", "4a", 0.3662, 0.1135, 0.6499], ["H", "4a", 0.3543, 0.2822, 0.9711], ["H", "4a", 0.3515, 0.1354, 0.2419], ["H", "4a", 0.3635, 0.3458, 0.1918], ["H", "4a", 0.4339, 0.3906, 0.7824], ["H", "4a", 0.4889, 0.0627, 0.532], ["O", "4a", 0.019, 0.2813, 0.4677], ["O", "4a", 0.1837, 0.3139, 0.4341], ["N", "4a", 0.3097, 0.3747, 0.3864]], "relaxed_in": "r²SCAN+rVV10", "starting_structure": "a measured one from the Crystallography Open Database"}, "values": {"band_gap_eV": 6.35, "gap_type": "direct", "valence_top_at": "zone-boundary point k = (1, 0, 0)", "conduction_bottom_at": "zone-boundary point k = (1, 0, 0)", "least_direct_gap_eV": 6.35, "band_gap_with_spin_orbit_eV": 6.35}, "ground_state": {"method": "r²SCAN+rVV10", "program": "dft", "energy_above_hull_meV_per_atom": 91, "band_gap_eV": 5.27, "magnetic_order": "none"}, "notes_on_the_results": {"notes": ["The conduction bands are as low at the zone-boundary point k = (0.5, 0.5, 0), to within 0.01 eV.", "Spin–orbit coupling doesn't change the gap in r²SCAN on this structure, and so is taken not to change HSE06's."]}, "run_times": {"this_property": ["HSE06 single point with band energies (68 atoms, 16 k-points, bands at 6 k-points): 39 s on 16 vCPUs (AMD EPYC).", "r²SCAN single point, 2 runs (68 atoms): 9 s (24 k-points) and 22 s (96 k-points) on 16 vCPUs (AMD EPYC).", "r²SCAN single point with band energies, 2 runs (68 atoms, 24 k-points): 19 s (bands at 24 k-points) and 23 s (bands at 66 k-points) on 16 vCPUs (AMD EPYC).", "r²SCAN+SOC single point with band energies (68 atoms, 24 k-points, with a search for the band edges over many further k-points): 94 s on 16 vCPUs (AMD EPYC).", "Together these used 55 vCPU-minutes.", "Of these, the runs added for a study of the band edges with spin–orbit coupling (methods run: r²SCAN, r²SCAN+SOC) used 45 vCPU-minutes.", "A calculation may also rest on runs that weren't added for it."]}}